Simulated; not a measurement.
{"formula": "BaMgCo2F8", "space_group": "P-1", "property": "magnetic ordering temperature, exchange couplings and magnons", "method": {"name": "r²SCAN+U (U = 2.3 eV on Co) fit to collinear orders' energies, with a classical Monte Carlo", "program": "The DFT code and UppASD 6.0.2", "known_error": "On oxides and fluorides with a U it was mostly too low, and came within a quarter of the measured ordering temperature for 7 of 9 in our first test but only 1 of 11 in a second, where it gave 0.1 to 2 times the measured one, and it was far too high for a ferromagnetic iodide."}, "notes": ["The couplings are from the energies of collinear orders, with the relaxed crystal held. 22 runs were made, in cells of up to 24 atoms. The k-meshes have 30 to 60 points.", "The magnons are from linear spin-wave theory without anisotropy.", "The Curie–Weiss temperature is much rougher than an ordering temperature, and can have the wrong sign where couplings compete.", "A coupling's neighbours are the number of such pairs that an atom of its first site has, on average.", "With the same couplings, quantum spins S would have mean-field and Curie–Weiss temperatures (S + 1)/S times as large as these classical ones.", "With a U the couplings and magnons may still be too strong. Classical spins order too low, which can hide that in the temperature.", "The remaining notes are on the crystal's structure and ground state.", "In our tests on five chlorides and bromides, the gap in r²SCAN with a U was up to 1.5 eV too narrow. We have tested no fluoride, whose gap may be several eV too narrow.", "r²SCAN+U can choose the wrong magnetic order, or give one to a crystal that really has none."], "structure": {"cell": {"a": 4.489, "b": 4.93, "c": 7.709, "alpha": 94.31, "beta": 92.99, "gamma": 92.76}, "sites": [["Ba", "1a", 0, 0, 0], ["Mg", "1b", 0, 0, 0.5], ["Co", "2i", 0.4831, 0.5291, 0.6932], ["F", "2i", 0.1448, 0.2294, 0.3194], ["F", "2i", 0.1842, 0.2306, 0.7111], ["F", "2i", 0.3318, 0.7314, 0.4873], ["F", "2i", 0.4512, 0.727, 0.9184]], "relaxed_in": "r²SCAN+U (U = 2.3 eV on Co)", "starting_structure": "a calculated one from the Alexandria database"}, "values": {"neel_temperature_K": 5.8, "mean_field_temperature_K": 16, "curie_weiss_temperature_K": 6.2, "model_keeps_the_order": true, "magnon_bandwidth_meV": 4.6, "fastest_magnon_speed_km_per_s": 0.58, "slowest_magnon_speed_km_per_s": 0.19, "mean_spins_with_what_they_induce_μB": {"Co": 3.0}, "chief_couplings": [{"pair": "Co–Co", "distance_Å": 2.98, "neighbours": 1, "spins": "parallel", "J_meV": 2.86}, {"pair": "Co–Co", "distance_Å": 4.49, "neighbours": 2, "spins": "opposed", "J_meV": -0.1}, {"pair": "Co–Co", "distance_Å": 4.76, "neighbours": 1, "spins": "opposed", "J_meV": -0.53}, {"pair": "Co–Co", "distance_Å": 4.93, "neighbours": 2, "spins": "parallel", "J_meV": 0.01}, {"pair": "Co–Co", "distance_Å": 5.12, "neighbours": 1, "spins": "opposed", "J_meV": -0.26}, {"pair": "Co–Co", "distance_Å": 5.7, "neighbours": 1, "spins": "parallel", "J_meV": -0.03}, {"pair": "Co–Co", "distance_Å": 6.37, "neighbours": 1, "spins": "opposed", "J_meV": -0.01}, {"pair": "Co–Co", "distance_Å": 6.51, "neighbours": 2, "spins": "opposed", "J_meV": -0.11}]}, "ground_state": {"method": "r²SCAN+U", "program": "dft", "energy_above_hull_meV_per_atom": 106, "magnetic_order": "antiferromagnetic"}, "notes_on_the_results": {"notes": ["They are fitted to E = −Σ J e·e over pairs of unit vectors, so a positive J favours parallel spins. There are 10 couplings, out to 7.0 Å, which take in those of longer bonds. Of the couplings, 2 are too small to tell from none, and taken as none. The fit has no separate term for 4 bonds within that reach, the shortest at 5.65 Å, so their couplings are either missing or taken in by others. The fit misses the energies by 0.01 meV per spin, where those energies span 3.9 meV per spin.", "All of one atom's couplings add up to: Co +4.07 meV. In such a sum each counts as positive where it favours this order. In the model, parallel spins lie 1.2 meV per spin above this order, with the structure held.", "In the model this order is stable against every small turn, so no spiral, canting or other order lies lower."]}, "run_times": {"this_property": ["r²SCAN+U single point, 20 runs (24 atoms, spin-polarised): from 8 s (36 k-points) to 32 s (32 k-points) on 16 vCPUs, summing to 5.5 min.", "r²SCAN+U single point, 2 runs (12 atoms, 60 k-points, spin-polarised): 32 to 52 s each on 4 vCPUs (Intel Xeon).", "UppASD, classical Heisenberg Monte Carlo temperature scan with the model's ground state and spin waves (4 spins and 22 couplings per cell, supercells of some thousands of spins): 21 s on 16 vCPUs (AMD EPYC).", "Together these used 99 vCPU-minutes."]}}